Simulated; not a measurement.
{"formula": "MgO", "space_group": "P6_3/mmc", "property": "effective masses", "method": {"name": "r²SCAN without spin–orbit coupling or phonons, as the bare bands' conductivity masses, averaged over each edge's carriers at 300 K", "program": "The DFT code and BoltzTraP2 26.3.1", "known_error": "In our tests against HSE06 with spin–orbit coupling, r²SCAN's mean masses were 8% off for the electrons of 12 semiconductors and 13% off for the holes of nine, which were mostly too light."}, "notes": ["A carrier's mass is the harmonic mean over directions.", "The distance to the next band is the least at one k-point, among the states within 0.1 eV of the edge.", "The remaining notes are on the crystal's structure and ground state.", "The gap in r²SCAN is typically 20 to 30% too narrow, by our tests."], "values": {"electron_mass_mₑ": 0.38, "electron_masses_by_direction_mₑ": {"in the ab plane": 0.37, "along c": 0.42}, "electron_density_of_states_mass_mₑ": 0.38, "effective_density_of_conduction_states_at_300_K_per_cm3": 5.8e+18, "conduction_bottom_at": "Γ", "distance_to_the_next_conduction_band_eV": "over 5", "hole_mass_mₑ": 1.1, "hole_masses_by_direction_mₑ": {"in the ab plane": 2.2, "along c": 0.53}, "hole_density_of_states_mass_mₑ": 1.3, "effective_density_of_valence_states_at_300_K_per_cm3": 3.7e+19, "valence_top_at": "Γ", "distance_to_the_next_valence_band_eV": 0.68}, "structure": {"cell": {"a": 3.484, "c": 4.186}, "sites": [["Mg", "2c", "1/3", "2/3", 0.25], ["O", "2d", "1/3", "2/3", 0.75]], "relaxed_in": "r²SCAN", "starting_structure": "a calculated one from the Open Quantum Materials Database"}, "ground_state": {"method": "r²SCAN", "program": "dft", "energy_above_hull_meV_per_atom": 62, "magnetic_order": "none"}, "notes_on_the_results": {"notes": ["Electrons, whose edge lies at Γ: 0.37 mₑ in the ab plane and 0.42 along c, with a harmonic mean of 0.38. Their density-of-states mass, with all bands and valleys, is 0.38 mₑ. At the edge's own wavevector, the next band lies 6.33 eV higher. Among the states within 0.1 eV of the edge, that vertical distance falls to about 6.11 eV.", "The remaining notes are on the crystal's structure and ground state.", "The crystal lies 62 meV per atom above another structure of this formula, a measured one (COD 9006768) in space group Fm-3m."]}, "run_times": {"this_property": ["r²SCAN single point with band energies, 5 runs (4 atoms, 294 k-points): from 5 s (bands at 110 k-points) to 6 s (bands at 320 k-points) on 4 vCPUs (AMD EPYC), summing to 28 s.", "BoltzTraP2, band interpolation and Boltzmann transport (4 atoms, 3 bands, 243 irreducible k-points): 8 s on 4 vCPUs (Intel Xeon).", "Together these used 2.4 vCPU-minutes."]}}